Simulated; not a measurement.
{"fragment": "AlI2", "formula": "AlI2", "face": "Ni₂Al₃(10-11)", "about": "Part of a network of reactions for the thermal atomic layer deposition of Ni2Al3 on itself. The slab was cut from the crystal at rev-vdW-DF2's lattice (a = 4.023, c = 4.895 Å), and is 8.5 Å thick, with its lowest 56% of atoms held and Al outermost. In rev-vdW-DF2 it had the lowest surface energy of 27 endings of 9 low-index faces that aren't polar, each in its smallest cell, at chemical potentials midway between those of the film's equilibria with its two neighbouring solids. In rev-vdW-DF2's tests of this slab with Cl, CO and an adatom, a finer k-mesh than the energies' moved an energy of adsorption by up to 0.01 eV (0.9%), a wider cell (where the site was the same) by 0.01 eV (0.9%), and more held layers by 0.04 eV (2.9%), where the percentages are of those energies' mean size.", "method": "Plane-wave PAW DFT. rev-vdW-DF2 made the structures and vibrations, from starts that learned potentials proposed, and r²SCAN+rVV10, optB88-vdW and RPBE are single points on those structures. optB88-vdW is close kin to rev-vdW-DF2, so their agreement shows little, and RPBE has no dispersion, so it binds large fragments too weakly. A star marks what is adsorbed. Each fragment is alone in its cell on a clean face, where a film that grows is crowded and rough. Energies are electronic, with no zero-point energy unless they say so. The slab is Al60Ni30, with its lowest 50 atoms held, in a cell of 1.21 nm² by 25 Å, with a dipole correction. Its k-mesh is 2×2 shifted for structures and 3×3 for energies, which are extrapolated from a Gaussian smearing of 0.2 eV. Each energy had a search for lower electronic states. rev-vdW-DF2's also tested for a magnet, and the other methods have spin only where it found one. Free molecules and solids were relaxed in rev-vdW-DF2 too, in cells and meshes of their own, and each method has one cutoff for them and the slab. Atoms count as bonded within 1.22 times the sum of their covalent radii plus 0.1 Å, and hollows of different stacking aren't told apart. Wavenumbers are with the slab held still, so by the reduced mass the stretch of a bond to one of its atoms is too low, by up to about half where that atom is much the lighter.", "search": "The learned potential PET-MAD relaxed 112 starts, which were made by docking it at random sites. It then tried 64 changes to the lowest. Another learned potential relaxed 144 more starts. DFT relaxed 5 of the proposed structures.", "known_errors": ["Against 9 binding energies of H, O and small molecules on Ru, Rh and Ir, derived from measurements, the mean absolute error was 0.33 eV (29% of the mean size) in rev-vdW-DF2, 0.49 (43%) in r²SCAN+rVV10, 0.33 (29%) in optB88-vdW and 0.29 (25%) in RPBE. In rev-vdW-DF2, all of them were too strong. RPBE's error is mostly that of NH₃ and two alkanes, which it binds too weakly or not at all. In rev-vdW-DF2, 7 differences between them of over 0.2 eV (0.61 on average) were 25% off, and 100% had the right sign. So rev-vdW-DF2 missed our pass mark (0.2 eV and 25%, with differences under 50% off and 85% right in sign). Trends between faces are barely tested. No measured case had a halogen, a precursor or a large ligand, or was on Mo or a compound.", "In all 26 whole reactions that were checked against tabulated enthalpies (of metal halides, carbonyls and RuO₄), all four methods put the way from the gaseous precursor to the film too far uphill, by a mean 1.6 to 1.9 eV a molecule (47% to 57% of the mean size). Their spread doesn't show this error, and how it's shared among the steps is unknown.", "A random 75 early fragments were searched again, about three times as hard and from another seed. In rev-vdW-DF2 that found a state over 0.1 eV lower (3% of a mean formation energy) in 6 of them, by at most 0.8 eV. The larger ones among them had had about 50 to 65 starts on PET-MAD, where later ones have 112."], "first_starts_that_became_something_else_on_PET-MAD": {"AlI* + I*": 48}, "formation_energy_eV": {"reaction": "Al(solid) + 2 HI(g) → AlI2* + H2(g)", "rev-vdW-DF2": -3.5, "r²SCAN+rVV10": -3.53, "optB88-vdW": -3.76, "RPBE": -2.97, "range": "0.79 eV, 23% of their mean size (0.26 eV without RPBE)", "signs": "agree"}, "in_rev-vdW-DF2": {"bonded": "Al to 2 Al; I to 1 Al", "bonds_to_the_slab_Å": {"Al1–Al(s)": [2.62, 2.63], "I2–Al(s)": [2.78]}, "own_bonds_Å": {"Al1–I2": 2.79, "Al1–I3": 2.53}, "bader_charge_e": -0.8, "bader_charges_e": {"Al1": 0.65, "I2": -0.73, "I3": -0.72}, "work_function_eV": {"clean": 3.87, "with_it": 4.68}, "largest_move_of_a_slab_atom_Å": 0.45, "poses_and_their_eV_above_it_on_the_structures_mesh": [["Al to 4 Al; I to 1 Al (×2)", -0.04], ["Al to 2 Al; I to 1 Al", 0.0], ["Al to 2 Al; I to 1 Al", 0.03]], "structure_Å": "Al1 0.00 0.00 2.35; I2 -2.71 0.39 2.90; I3 1.34 0.54 4.43; Al(s) 0.37 -1.57 0.28; Al(s) -0.20 1.27 0.07; Al(s) -3.08 0.30 0.14"}, "doubts": ["Some of these results are doubtful; see the notes after them."], "notes_on_the_results": {"doubts": ["In DFT 1 of its 5 starts didn't stay whole, and the lowest of those became AlI* + I*, so this minimum may be a high and short-lived one, whose energy is no guide to how strongly the face binds it."]}, "run_times": ["a search for a fragment's poses with the learned potential PET-MAD (93 atoms): 393 s on 16 vCPUs (AMD EPYC).", "relaxations with a learned potential, and not DFT (93 atoms): 12 s on one shared H100.", "rev-vdW-DF2 relaxation of a slab, 6 runs (90 to 93 atoms): 31 to 297 s each on 16 vCPUs (AMD EPYC, Intel Xeon).", "rev-vdW-DF2 single point on a slab, with a search for lower electronic states, 4 runs (90 to 93 atoms): 43 to 650 s each on 16 vCPUs (AMD EPYC, Intel Xeon).", "r²SCAN+rVV10 single point on a slab, with a search for lower electronic states, 2 runs (90 to 93 atoms): 135 to 212 s each on 16 vCPUs (AMD EPYC, Intel Xeon).", "optB88-vdW single point on a slab, with a search for lower electronic states, 2 runs (90 to 93 atoms): 32 to 160 s each on 16 vCPUs (AMD EPYC, Intel Xeon).", "RPBE single point on a slab, with a search for lower electronic states, 2 runs (90 to 93 atoms): 42 to 49 s each on 16 vCPUs (AMD EPYC, Intel Xeon).", "rev-vdW-DF2 force constants of an adsorbate by finite differences in the DFT code (93 atoms): 832 s on 16 vCPUs (Intel Xeon)."]}